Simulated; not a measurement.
{"property": "adsorption energy", "adsorbate": "Si2Cl6", "adsorbate_name": "hexachlorodisilane", "adsorbate_formula": "Cl6Si2", "surface": "bare Cu(111)", "series": ["Adsorption of Si2Cl6 on the close-packed faces of bare metals, changing the metal", "Adsorption of Si2Cl6 on the metals, nitrides and oxides that meet in selective deposition, changing the surface"], "definition": "The energy of the slab with one adsorbate, less those of the relaxed clean slab and the free adsorbate, so that a negative one means binding. It has no zero-point, thermal or spin–orbit term.", "method": "Plane-wave PAW DFT, with a dipole correction and Gaussian smearing of 0.2 eV, extrapolated to none. r²SCAN+rVV10 relaxed the slabs at a cutoff of 570 eV with a shifted 2×2 mesh, and their energies are single points with a shifted 4×4 mesh. rev-vdW-DF2 and vdW-DF2 each relaxed the lowest structure and its references again, with no search of its own (so a looser form may be lower in it) and with the slab scaled to its own lattice, at 510 eV (570 for vdW-DF2). The free adsorbate is in a box, at Γ with 0.01 eV of smearing. The DFT code's cutoffs are the middle of a smooth edge, and its single points have its search for lower electronic states. The slab's runs have no spin.", "slab": "The slab was cut from the bulk crystal, with 4 atomic layers. The lowest 2 are held at the bulk's places. Its cell has 64 Cu, and one adsorbate on one side, which is 1.14 per nm².", "search": "The learned potential PET-MAD with D3 and another learned potential proposed poses from 240 starts and 48 further moves. DFT took a few steps in 12 trials, and went on to relax 6. The search was for the whole molecule, and didn't look for its reactions, whose products may lie much lower. Starts were put in contact, so a barrier may lie between the gas and a structure here.", "known_errors": "Against 16 measured energies of NH₃ and small organic molecules on Cu, Ag, Au and Pt, r²SCAN+rVV10 failed our check. It missed them by 0.22 eV on average (31% of their mean), always binding too strongly, and changes between like cases by 0.22 eV (42%). The other methods' errors in the energies were 11% in rev-vdW-DF2, 34% in vdW-DF2 and 55% in RPBE (4 cases). None of those adsorbates had Cl or Si. Against the RPA on its own structures, on Cu, Ru, Mo and TiN, r²SCAN+rVV10 bound molecules more strongly by 0.42 eV on average (44%, in 38 cases), and atoms and radicals by 0.45 eV (12%, in 17). rev-vdW-DF2 did so by 21% and 13%. In 70 random cases, two searches that were at least as thorough as this one differed by over 0.05 eV in five (by up to 1.2 eV, or about 50%), and in a sixth only one of them found a minimum with the molecule whole. So a lower structure is missed in a few per cent or more. In 25 cases, 1.3 to 2 times the area moved the energy by 0.02 eV on average (1%), and 0.19 at most. On ten metallic faces two more held layers moved CO's and O's energies by 0.06 eV on average (2%), and by 0.13 at most.", "adsorption_energy_eV": {"r²SCAN+rVV10": -0.67, "rev-vdW-DF2": -0.5, "vdW-DF2": -0.47}, "agreement": "The 3 functionals agree on the sign. They span 0.20 eV, or 30% of r²SCAN+rVV10's value.", "lower_product_from_another_start": {"about": "So in r²SCAN+rVV10 the whole adsorbate is at best metastable. The barrier to this wasn't calculated and may be high, and other products may lie lower.", "binding": "It is split into Cl5Si2 (bonded to the surface's Cu) and Cl (bonded to the surface's Cu). Within the adsorbate 1 Si–Cl bond opened.", "energy_from_the_same_zero_eV": {"r²SCAN+rVV10": -2.01, "rev-vdW-DF2": -1.52, "vdW-DF2": -0.82}}, "log10_of_the_desorption_rate_per_s": {"about": "Only an estimate, which takes the binding energy for the barrier. Its prefactor of 1e16 per second is assumed, and could be off by two or three powers of ten. Each 0.1 eV of error in the energy is about another, and r²SCAN+rVV10 mostly binds too strongly, so the true rate is probably higher, and may lie outside the range. A reaction may come first.", "150 °C": {"r²SCAN+rVV10": 8, "range_over_the_functionals": [8, 10]}, "300 °C": {"r²SCAN+rVV10": 10, "range_over_the_functionals": [10, 12]}}, "in_r²SCAN+rVV10": {"geometry": {"about": "A bond here is a distance within 0.4 Å of the sum of two covalent radii, or 0.3 Å with H.", "binding": "No atom of it is within bonding distance of the surface, and it has no ordinary hydrogen bond.", "pair_that_comes_nearest_to_a_bond_ang": {"adsorbate Cl to surface Cu": 3.11}, "height_of_its_lowest_Cl_over_the_outermost_Cu_ang": 3.1, "its_most_changed_bonds_free_and_adsorbed_ang": {"Si–Si": [[2.327, 2.362]], "Si–Cl": [[2.033, 2.041], [2.034, 2.04], [2.033, 2.039], [2.034, 2.04]]}, "largest_move_in_the_slab_but_for_H_ang": {"Cu": 0.02}, "shortest_distance_to_its_periodic_images_ang": 5.22}, "parts_of_the_energy_eV": {"straining_the_slab": 0.01, "straining_the_adsorbate": 0.08, "between_its_periodic_images_without_the_slab": -0.03, "joining_the_two_in_those_shapes": -0.73}, "rVV10's_term_within_the_whole_eV": -0.59, "bader_charges_e": {"net_on_the_adsorbate's_atoms": -0.07}, "dipole_of_the_free_adsorbate_debye": 0.0, "work_function_clean_and_covered_eV": [4.93, 4.34], "d_band_centre_of_the_clean_site_from_the_fermi_level_eV": {"Cu": -2.6}, "other_relaxed_structures": [{"binding": "No atom of it is within bonding distance of the surface, and it has no ordinary hydrogen bond.", "energy_from_the_same_zero_eV": -0.61}], "structure": {"about": "In Å, from the slab's nearest atom, with z along the outward normal.", "cell_ang": [[10.07, 0.0, 0.0], [-5.035, 8.721, 0.0], [0.0, 0.0, 27.0]], "adsorbate": ["Si 0.08 1.51 4.04", "Cl 2.67 3.03 5.99", "Si 2.12 2.69 4.06", "Cl 3.58 1.60 3.14", "Cl 1.92 4.49 3.11", "Cl -1.37 2.61 3.10", "Cl 0.29 -0.28 3.08", "Cl -0.51 1.16 5.95"], "nearest_atoms_of_the_slab": ["Cu 0.00 0.00 0.00", "Cu -1.26 2.19 0.00", "Cu 2.51 4.36 -0.01", "Cu 3.77 2.18 -0.01", "Cu -0.01 4.37 -0.02", "Cu 2.52 0.00 -0.02", "Cu 1.26 -2.19 -0.02", "Cu -2.52 4.37 -0.02", "Cu 1.25 6.55 -0.02", "Cu 5.04 0.00 -0.02"]}}, "as_the_other_functionals_relaxed_it": {"rev-vdW-DF2": {"lattice_longer_by_percent": 1.3, "distance_from_its_Cl_to_Cu_ang": 3.28}, "vdW-DF2": {"lattice_longer_by_percent": 5.4, "distance_from_its_Cl_to_Cu_ang": 3.57}}, "orbital_levels_from_the_vacuum_eV": {"about": "An empty level within 1.2 eV of the vacuum is left out.", "r²SCAN+rVV10": {"free_adsorbate": {"highest_filled": -7.79, "lowest_empty": -1.72}}}, "runs_below": "They are those on the slab with its adsorbate, and any that ran out of memory. The references' had like inputs, and are left out with their warnings. The first steps were stopped after six on purpose, which the DFT code can call a failure.", "run_times": ["relaxations with a learned potential, and not DFT (72 atoms): 13 s on one shared H100.", "search for poses with the learned potential PET-MAD-S 1.6.0 and D3 (72 atoms): 980 s on 16 vCPUs (AMD EPYC).", "r²SCAN+rVV10 first steps from several poses in the DFT code, 4 runs (72 atoms): 330 to 817 s each on 8 vCPUs (AMD EPYC, Intel Xeon).", "r²SCAN+rVV10 relaxation, 6 runs (72 atoms): 70 to 445 s each on 8 vCPUs (AMD EPYC).", "r²SCAN+rVV10 single point, 4 runs (72 atoms): 284 to 438 s each on 16 vCPUs (AMD EPYC).", "rev-vdW-DF2 relaxation, 2 runs (72 atoms): 180 to 302 s each on 8 vCPUs (AMD EPYC).", "rev-vdW-DF2 single point, 2 runs (72 atoms): 71 to 76 s each on 16 vCPUs (AMD EPYC).", "vdW-DF2 relaxation, 2 runs (72 atoms): 387 to 490 s each on 8 vCPUs (AMD EPYC).", "vdW-DF2 single point, 2 runs (72 atoms): 94 to 109 s each on 16 vCPUs (AMD EPYC)."]}